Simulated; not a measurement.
{"formula": "Ac5O4(TeO3)2I3", "space_group": "C2/m", "property": "relaxed structure and formation energy", "method": {"name": "r²SCAN", "program": "our DFT code", "known_error": "On oxides and halides in our tests, it missed measured formation enthalpies by 0.07 eV per atom and volumes by 1% on average."}, "notes": ["A learned potential took the relaxation's first steps, and DFT finished it. No distortion of lower symmetry was looked for, except any that an order of spins or orbitals brings, so the crystal may be unstable against one.", "The values with spin–orbit coupling rest on a further run, with no atom moved. All the others leave it out. In our tests on six compounds, our DFT code and VASP differed by 0.01 eV per atom on average in the coupling's effect on the formation energy.", "The hull is built from a list of measured and predicted phases of these elements, in the same method. Most of those were relaxed by a learned potential and then loosely by DFT, which in a few left the potential's cell as it was.", "A label such as Ac1 counts that element's sites, in the structure's order.", "The formation energy is relative to fcc Ac, trigonal Te, solid I₂ and O₂ molecules.", "Our list of phases has no other structure of this formula, so none was compared.", "Actinium has no stable isotope, so this crystal is radioactive.", "The gap in r²SCAN is typically 20 to 30% too narrow, by our tests.", "With spin–orbit coupling a gap in r²SCAN is usually too narrow, so it needn't be nearer the real one than the gap without."], "structure": {"cell": {"a": 13.592, "b": 5.957, "c": 11.226, "beta": 95.26}, "sites": [["Ac", "2a", 0, 0, 0], ["Ac", "4i", 0.2986, 0, 0.1017], ["Ac", "4i", 0.3814, 0, 0.7753], ["Te", "4i", 0.0701, 0, 0.6994], ["I", "2d", 0, 0.5, 0.5], ["I", "4i", 0.1912, 0, 0.3786], ["O", "4i", 0.2008, 0, 0.7637], ["O", "8j", 0.0352, 0.2343, 0.8029], ["O", "8j", 0.1498, 0.2535, 0.0568]], "relaxed_in": "r²SCAN", "before_relaxation": {"source": "a guess, made by putting other elements into another crystal's structure, and relaxing or resizing it with learned potentials", "space_group": "C2/m", "cell": {"a": 13.465, "b": 5.893, "c": 11.286, "beta": 94.07}, "sites": [["Ac", "2a", 0, 0, 0], ["Ac", "4i", 0.2983, 0, 0.1021], ["Ac", "4i", 0.3841, 0, 0.7784], ["Te", "4i", 0.074, 0, 0.7001], ["I", "2d", 0, 0.5, 0.5], ["I", "4i", 0.1887, 0, 0.3796], ["O", "4i", 0.2038, 0, 0.7715], ["O", "8j", 0.0356, 0.2354, 0.806], ["O", "8j", 0.1502, 0.2542, 0.0554]]}}, "values": {"formation_energy_eV_per_atom": -2.737, "energy_above_hull_meV_per_atom": 0, "cohesive_energy_eV_per_atom": 5.45, "band_gap_eV": 3.35, "gap_is_direct": false, "least_direct_gap_eV": 3.46, "density_g_per_cm3": 7.09, "volume_Å3_per_atom": 22.63, "magnetic_order": "none", "formation_energy_with_spin_orbit_eV_per_atom": -2.724, "band_gap_with_spin_orbit_eV": 3.05, "least_direct_gap_with_spin_orbit_eV": 3.2, "dimensions_of_bonding": 3, "is_polar": false, "nearest_neighbours_Å": {"Te–O": 1.86, "Ac–O": 2.45, "Ac–I": 3.54}, "neighbours": {"Ac1": "8 O (4 at 2.57 and 4 at 2.70 Å) [AcO₈ cube]", "Ac2": "8 O (4 at 2.46 to 2.54, 2 at 2.88 and 2 at 3.34 Å) and 1 I at 3.55 Å [1 more O at 3.90 Å]", "Ac3": "5 O (1 at 2.45, 2 at 2.46 and 2 at 2.62 Å) and 3 I (2 at 3.54 and 1 at 3.61 Å) [AcO₅I₃ square antiprism]", "Te": "3 O (1 at 1.86 and 2 at 1.90 Å) [TeO₃ trigonal pyramid]", "I1": "2 Ac at 3.61 Å (180° apart)", "I2": "3 Ac (2 at 3.54 and 1 at 3.55 Å)", "O1": "1 Te at 1.86 Å and 3 Ac (1 at 2.45 and 2 at 3.34 Å)", "O2": "1 Te at 1.90 Å and 3 Ac (1 at 2.62, 1 at 2.70 and 1 at 2.88 Å)", "O3": "4 Ac (2 at 2.46, 1 at 2.54 and 1 at 2.57 Å)"}, "shortest_distances_of_other_pairs_Å": {"Ac–Ac": 3.91}, "lowest_mixture_of_other_formulas": [{"formula": "AcOI", "space_group": "P4/nmm", "share_of_atoms": 0.45, "formation_energy_eV_per_atom": -3.076, "structure_is_by_analogy": true}, {"formula": "Ac2TeO6", "space_group": "P2_12_12_1", "share_of_atoms": 0.3, "formation_energy_eV_per_atom": -2.735, "structure_is_by_analogy": true}, {"formula": "Ac2(TeO3)3", "space_group": "P-1", "share_of_atoms": 0.233, "formation_energy_eV_per_atom": -2.159, "structure_is_by_analogy": true}, {"formula": "Te", "share_of_atoms": 0.017}], "energy_above_that_mixture_meV_per_atom": -28}, "notes_on_the_results": {"notes": ["Through its 8 O, Ac1 shares edges with 10 Ac and 2 Te. Through its 1 I and 8 O, Ac2 shares faces with 2 Ac, edges with 7 Ac and 2 Te, and corners with 2 Ac. Through its 3 I and 5 O, Ac3 shares faces with 2 Ac, edges with 4 Ac, and corners with 3 Ac and 3 Te. Through its 3 O, Te shares edges with 3 Ac, and corners with 3 Ac.", "The relaxed crystal is itself among the listed phases, one built by analogy with a form of Nd₅Te₂Cl₃O₁₀.", "No moments survive from a start with parallel spins.", "The band gap is indirect, from the zone-boundary point k = (0, 0, 0.5) to the zone-boundary point k = (1, 0, 0). The least direct gap lies at Γ. Here k is in the reciprocal axes of the conventional cell."]}, "run_times": {"relaxation_and_ground_state": ["The learned potential PET-MAD, first guess at the structure, which DFT may not use (20 atoms): 13 s on 4 vCPUs (AMD EPYC).", "Our DFT code, r²SCAN single point, 2 runs (20 atoms): 45 s (16 k-points) and 2.6 min (24 k-points, spin-polarised) on 4 vCPUs (Intel Xeon).", "Our DFT code, r²SCAN single point (20 atoms, 98 k-points): 65 s on 16 vCPUs (Intel Xeon).", "Our DFT code, r²SCAN relaxation (20 atoms, 24 k-points, 8 steps): 95 s on 16 vCPUs (Intel Xeon).", "Our DFT code, r²SCAN single point with band energies, 2 runs (20 atoms, 24 k-points): 31 s (bands at 65 k-points) and 34 s (bands at 40 k-points) on 16 vCPUs (Intel Xeon).", "Our DFT code, r²SCAN single point with band energies (20 atoms, 24 k-points, bands at 15 k-points): 82 s on 4 vCPUs (Intel Xeon).", "Our DFT code, r²SCAN+SOC single point with band energies, 2 runs (20 atoms, 16 k-points): 3.0 min (bands at 11 k-points) and 56 min (with a search for the band edges over many further k-points) on 16 vCPUs (Intel Xeon).", "Together these used 17 vCPU-hours."]}}